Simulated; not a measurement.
{"formula": "Na3Ca2TaO6", "space_group": "Fddd", "property": "Seebeck coefficient against doping and temperature", "of": {"carriers": "holes"}, "method": {"name": "Boltzmann equation at a constant relaxation time, on HSE06's bands with spin–orbit coupling, as our own script fitted them to its levels and r²SCAN's", "program": "The DFT code and BoltzTraP2 26.3.1", "known_error": "In our only tests with gaps over 1 eV in r²SCAN, on three oxides and TiCoSb, whose gaps reach 2.2 eV, it fell short of all 14 measured coefficients, typically by a third. Our checks add no k-points between the lines that a note describes, so a value can occasionally be off by several times what they show, above all where many bands cross near an edge, as in a supercell."}, "notes": ["Each mass is that of one parabolic band with as many holes and the same conductivity or Seebeck coefficient.", "The values without an axis are for grains of all orientations side by side.", "While one sign of carrier conducts, the coefficient depends on how the relaxation time changes with energy, and not on its length. The second set of values has scattering in proportion to the density of states, which in doped crystals missed measurements by more, nearly always falling short, and sometimes had the wrong sign.", "Doping only moves the Fermi level in the static crystal's bands, which is crude at 10²¹ per cm³. Phonon drag and polarons are left out, and whether the crystal can be so doped or so heated isn't calculated.", "The remaining notes are on the crystal's structure and ground state.", "In a wide-gap oxide of Ti, V, Nb, Ta, Mo or W, the gap in r²SCAN is typically 0 to 15% below the measured edge of absorption, by our tests."], "caution": "Some of these results are doubtful; see the notes after them.", "structure": {"origin_choice": 2, "cell": {"a": 6.573, "b": 9.459, "c": 19.596}, "sites": [["Na", "8a", 0.125, 0.125, 0.125], ["Na", "16g", 0.125, 0.125, 0.2885], ["Ca", "16g", 0.125, 0.125, 0.4556], ["Ta", "8b", 0.125, 0.125, 0.625], ["O", "16f", 0.125, 0.4125, 0.125], ["O", "32h", 0.0907, 0.3712, 0.8014]], "relaxed_in": "r²SCAN", "starting_structure": "a measured one from the Crystallography Open Database"}, "values": {"net_doping_per_cm3": [1e+18, 1e+19, 1e+20, 1e+21], "seebeck_coefficient_microvolt_per_K": {"300 K": [756, 558, 361, 175], "600 K": [835, 637, 438, 242], "900 K": [874, 676, 477, 280]}, "seebeck_coefficient_with_scattering_by_density_of_states_microvolt_per_K": {"300 K": [688, 489, 292, 110], "600 K": [786, 588, 390, 197], "900 K": [838, 639, 441, 246]}, "seebeck_coefficient_by_axis_microvolt_per_K": {"a": {"300 K": [761, 562, 366, 180], "600 K": [834, 635, 437, 240], "900 K": [866, 668, 469, 270]}, "b": {"300 K": [787, 588, 391, 201], "600 K": [872, 674, 476, 280], "900 K": [910, 712, 514, 316]}, "c": {"300 K": [743, 545, 348, 161], "600 K": [819, 620, 422, 226], "900 K": [861, 662, 464, 266]}}, "conductivity_over_relaxation_time_1e18_per_ohm_m_s": {"300 K": [0.0058, 0.058, 0.57, 5.0], "600 K": [0.0035, 0.035, 0.35, 3.2], "900 K": [0.0025, 0.025, 0.25, 2.4]}, "conductivity_over_relaxation_time_by_axis_1e18_per_ohm_m_s": {"a": {"300 K": [0.0069, 0.069, 0.68, 6.0], "600 K": [0.0042, 0.042, 0.42, 4.0], "900 K": [0.003, 0.03, 0.3, 2.8]}, "b": {"300 K": [0.0025, 0.025, 0.25, 2.4], "600 K": [0.002, 0.02, 0.2, 1.9], "900 K": [0.0017, 0.017, 0.17, 1.7]}, "c": {"300 K": [0.008, 0.08, 0.78, 6.6], "600 K": [0.0042, 0.042, 0.42, 3.8], "900 K": [0.0028, 0.028, 0.28, 2.7]}}, "fermi_level_below_the_valence_band_top_eV": {"300 K": [-0.17, -0.11, -0.05, 0.02], "600 K": [-0.4, -0.28, -0.16, -0.04], "900 K": [-0.65, -0.48, -0.3, -0.11]}, "conductivity_mass_in_electron_masses": {"300 K": [4.8, 4.9, 4.9, 5.6], "600 K": [8.1, 8.1, 8.1, 8.7], "900 K": [11, 11, 11, 12]}, "seebeck_mass_in_electron_masses": {"300 K": [7.7, 7.7, 7.7, 7.7], "600 K": [7.0, 7.0, 7.0, 6.9], "900 K": [6.3, 6.3, 6.3, 6.2]}, "highest_power_factor_over_relaxation_time_1e10_W_per_m_K2_s": {"300 K": 15, "600 K": 19, "900 K": 19}, "doping_at_that_power_factor_per_cm3": {"300 K": 1e+21, "600 K": 1e+21, "900 K": 1e+21}, "seebeck_coefficient_at_that_power_factor_microvolt_per_K": {"300 K": 175, "600 K": 242, "900 K": 280}, "gap_of_these_bands_eV": 5.92}, "ground_state": {"method": "r²SCAN", "program": "dft", "energy_above_hull_meV_per_atom": 0, "magnetic_order": "none"}, "notes_on_the_results": {"notes": ["The bands are r²SCAN's, corrected by a fit to HSE06's own levels at 36 k-points. Near the edges the fit misses a point that is left out of it by about 3 meV, on average.", "The bands have a gap of 5.92 eV, against a gap of 4.81 eV in r²SCAN with spin–orbit coupling.", "Within 0.3 eV of their top, the valence bands have maxima at the zone-boundary point k = (0, 1, 1) (one valley, shared by 2 bands), at Γ (one valley, 0.01 eV lower), at the zone-boundary point k = (0, 0, 1) (one valley, 0.05 eV lower), at Γ (one valley, 0.07 eV lower) and further off at other points. Here k is in the reciprocal axes of the conventional cell. Valleys with a barrier of under 15 meV between them count as one. Where two bands cross, the interpolation can make the crossing look like a valley.", "The sums count the calculated bands' states within 1.2 eV of the band edges, with BoltzTraP2's limit on the Fermi function's argument (fd._FD_XMAX) set to 60. For the second set, our script finds the mean squared velocity at each energy in bins of 0.005 meV, on up to eight randomly shifted k-meshes.", "BoltzTraP2 interpolated the bands from 307 k-points that symmetry leaves distinct, and misses further points near the edges by about 1 meV. The crystal's lattice planes lie up to 9.8 Å apart, so each k-point near a band edge was put on a line of 12 across the zone, at right angles to those planes. As a check, the sums were repeated with lines of half as many, and with a Fourier series that is smoother from one line to the next, each time with other random shifts. That changes the given tables of Seebeck coefficients and conductivities by 3% or less, with a coefficient's size taken as at least 86 μV/K and at most 500.", "The highest power factor is sought among the dopings of 10¹⁷ to 10²¹ per cm³ that give the coefficient the carriers' own sign, and leave the Fermi level within 0.5 eV of the gap. At 300, 600 and 900 K it is still rising at one of those limits."]}, "run_times": {"this_property": ["r²SCAN+SOC single point with band energies, 6 runs (24 atoms, 32 k-points): from 12 s (bands at 4 k-points) to 38 s (bands at 44 k-points) on 16 vCPUs, summing to 2.3 min.", "Gaussian-process model of a hybrid's correction to the bands, 3 runs: 1 to 2 s each on 4 vCPUs (Intel Xeon), summing to 5 s.", "HSE06+SOC single point with band energies, 4 runs (24 atoms, 15 k-points, light settings): from 47 s (bands at 6 k-points) to 1.8 min (bands at 9 k-points) on 32 vCPUs, summing to 4.6 min.", "r²SCAN+SOC single point with band energies, 3 runs (24 atoms, 32 k-points): from 2.0 min (bands at 70 k-points) to 2.6 min (bands at 71 k-points) on 16 vCPUs (Intel Xeon), summing to 7.0 min.", "BoltzTraP2, band interpolation and Boltzmann transport, 3 runs (24 atoms, 25 bands): from 29 s (307 irreducible k-points) to 36 s (167 irreducible k-points) on 4 vCPUs (AMD EPYC), summing to 99 s.", "BoltzTraP2, band interpolation and search for valleys (24 atoms, 25 bands, 101 irreducible k-points): 4 s on 4 vCPUs (AMD EPYC).", "Together these used 5.1 vCPU-hours."]}}